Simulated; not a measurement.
{"formula": "Sc2ZrAgO", "space_group": "P4/mmm", "property": "relaxed structure and formation energy", "method": {"name": "r²SCAN", "program": "dft", "known_error": "On compounds other than oxides and halides in our tests, it missed measured formation enthalpies by 0.06 eV per atom and volumes by 1.6% on average. Its competing phases and elements may have used any of our builds. Put on one zero, their energies agreed within 0.13 meV per atom in nine of ten, but about one magnetic run in fifty ended in another state."}, "notes": ["A learned potential took the relaxation's first steps, and DFT finished it. No distortion of lower symmetry was looked for, except any that an order of spins or orbitals brings, so the crystal may be unstable against one.", "The hull is built from a list of measured and predicted phases of these elements, in the same method. Most of those were relaxed by a learned potential and then loosely by DFT, which in a few left the potential's cell as it was.", "In our tests the cohesive energies of 22 transition metals missed by 0.4 eV per atom on average, and a compound carries its elements' errors in proportion.", "The states at the Fermi level are averaged over about 0.1 eV.", "The formation energy is relative to hcp Sc (ferromagnetic in r²SCAN, unlike the real metal; the moments lower that metal by about 40 meV per Sc atom), ω-Zr (lower in r²SCAN than its usual form), fcc Ag and O₂ molecules.", "Our list of phases has no other structure of this formula, so none was compared."], "structure": {"cell": {"a": 4.381, "c": 4.445}, "sites": [["Sc", "2e", 0, 0.5, 0.5], ["Zr", "1a", 0, 0, 0], ["Ag", "1c", 0.5, 0.5, 0], ["O", "1b", 0, 0, 0.5]], "relaxed_in": "r²SCAN", "before_relaxation": {"source": "a calculated one from the Alexandria database", "space_group": "P4/mmm", "cell": {"a": 4.407, "c": 4.482}, "sites": [["Sc", "2e", 0, 0.5, 0.5], ["Zr", "1a", 0, 0, 0], ["Ag", "1c", 0.5, 0.5, 0], ["O", "1b", 0, 0, 0.5]]}}, "values": {"formation_energy_eV_per_atom": -1.341, "energy_above_hull_meV_per_atom": 79, "cohesive_energy_eV_per_atom": 5.23, "band_gap_eV": 0.0, "states_at_fermi_level_per_eV_per_atom": 0.41, "unenhanced_sommerfeld_coefficient_mJ_per_K2_per_mol_of_atoms": 0.98, "density_g_per_cm3": 5.94, "volume_Å3_per_atom": 17.06, "magnetic_order": "none", "dimensions_of_bonding": 3, "is_polar": false, "nearest_neighbours_Å": {"Sc–O": 2.19, "Zr–O": 2.22, "Zr–Ag": 3.1}, "neighbours": {"Sc": "2 O at 2.19 Å (180° apart), 4 Sc at 3.10 Å, 4 Zr at 3.12 Å and 4 Ag at 3.12 Å", "Zr": "2 O at 2.22 Å (180° apart), 4 Ag at 3.10 Å and 8 Sc at 3.12 Å", "Ag": "4 Zr at 3.10 Å and 8 Sc at 3.12 Å [cuboctahedron]", "O": "4 Sc at 2.19 Å and 2 Zr at 2.22 Å [OSc₄Zr₂ octahedron]"}, "lowest_mixture_of_other_formulas": [{"formula": "Sc3AgO", "space_group": "I4/mcm", "share_of_atoms": 0.455, "formation_energy_eV_per_atom": -1.475, "structure_is_from": "OQMD"}, {"formula": "Zr", "share_of_atoms": 0.2}, {"formula": "Sc2O3", "space_group": "Ia-3", "share_of_atoms": 0.182, "formation_energy_eV_per_atom": -3.857, "structure_is_from": "the Materials Project"}, {"formula": "ScAg2", "space_group": "I4/mmm", "share_of_atoms": 0.164, "formation_energy_eV_per_atom": -0.292, "structure_is_from": "the Materials Project"}], "energy_above_that_mixture_meV_per_atom": 79}, "notes_on_the_results": {"notes": ["No lower state came from starting with parallel or opposed spins."]}, "run_times": {"relaxation_and_ground_state": ["The learned potential PET-MAD, first guess at the structure, which DFT may not use (5 atoms): 14 s on 4 vCPUs (AMD EPYC).", "r²SCAN single point, 14 runs: from 5 s (5 atoms, 384 k-points, light settings) to 21 s (10 atoms, 192 k-points, spin-polarised, light settings) on 4 vCPUs, summing to 2.4 min.", "r²SCAN relaxation (5 atoms, 432 k-points, 5 steps): 9 s on 4 vCPUs (Intel Xeon).", "r²SCAN single point with band energies (5 atoms, 500 k-points, bands at 249 k-points): 10 s on 4 vCPUs (AMD EPYC).", "Together these used 12 vCPU-minutes."]}}